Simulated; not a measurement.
{"material": "amorphous SiO₂/largely crystalline HfO₂ with an oxide layer of 75% Ga and 25% Nb", "family": "dipole layers between amorphous silica and largely crystalline hafnia", "design": {"dopant": "Nb", "codopant": "Ga", "share": 75}, "added_cations_1e14_per_cm2": {"Ga": 5.44, "Nb": 1.81}, "method": "Learned potentials made this structure. NEP89 quenched the two films, and PET-MAD relaxed them, and then, with every mass set to 25 u, melted the middle of the stack at 5000 K, held it at 3200 K for 4.5 ps, cooled it to 1400 K in 9 ps and then to 100 K, and relaxed it. r²SCAN at 500 eV (PAW, Γ point, dipole correction) then relaxed it for up to 12 steps, towards 0.12 eV/Å. Atoms tagged 0 stayed where the potentials put them, and those tagged 2 moved as one body. The undoped stacks' and crystalline oxides' values were calculated beforehand in the DFT code, with the same PAW files. A threshold shift is the vacuum step of a blank, which is the same stack with a layer of HfO₂, less this stack's.", "check_against_measurements": "This method missed its check: for six elements, differences between mean shifts were 0.32 V off, where 0.25 was allowed and predicting no change gives 0.44. That supports a large change's direction, and not its size. The other quantities are unchecked. No measured shift was compared for Ga. No measured shift was compared for Nb.", "limits": "There is no silicon channel, gate metal or fixed charge, and the layer was put at the interface by hand. The potentials have no explicit long-range electrostatics. PET-MAD's energies favour large dipoles more than r²SCAN's do, so it probably exaggerates differences between layers. The slab's free faces can set its gap. The melt's height is fixed by an assumed volume for each oxide, which the added thickness mostly repeats.", "note": "This is one small glass. Its step scatters from glass to glass by 0.6 to 1.2 V, depending on the layer, so only the mean of many is a prediction. A state's shares are as the DFT code divides it among the atoms, and another division would give other shares.", "zero_of_the_shifts": "The blank only adds HfO₂ to HfO₂, which should shift nothing, yet its vacuum step lies 0.26 ± 0.05 V from that of the stack with no layer, for an unknown cause. So the zero of these shifts is unsure by about that much, and those from the blank were mostly more negative than the measured ones.", "threshold_shift_of_all_cells_V": {"mean": 0.107, "standard_error": 0.062, "cells": 126, "mean_from_the_stack_with_no_layer": 0.369}, "r2SCAN": {"vacuum_step_hafnia_less_silica_eV": -2.725, "slab_gap_eV": 3.324, "highest_filled_state_shares": {"Si": 0.03, "O": 0.96, "Hf": 0.0, "Ga": 0.01, "Nb": 0.0}, "lowest_empty_state_shares": {"Si": 0.0, "O": 0.31, "Hf": 0.13, "Ga": 0.0, "Nb": 0.56}, "threshold_shift_V": 1.109, "largest_force_left_eV_per_angstrom": 0.107, "dopants": {"Ga": {"effective_coordination_number": 3.77, "oxygen_bond_angstrom": 1.832, "share_of_its_oxygens_on_Si": 0.53, "share_of_its_oxygens_on_Hf": 0.35}, "Nb": {"effective_coordination_number": 4.3, "oxygen_bond_angstrom": 1.904, "share_of_its_oxygens_on_Si": 0.2, "share_of_its_oxygens_on_Hf": 0.6}}, "Si_O_Si_bridges": 41, "oxygens_on_one_Si": 14, "O_O_bonds": 0}, "structure_from_the_learned_potentials": {"cell_angstrom": [10.5, 10.5, 29.0], "elements": "Si O Si O O O O O O Si O O O O Si Si O Si O Si O O O O Si O Si Si O O Si O O Si Si Si O O O Si O Si O O O Si Si Si Si O O O O O O O O O O O Si Si O O Si O O Si O O O O Hf O O O O O O O O O O O Hf Hf Hf O Hf O O O O O Hf Hf O O Hf O Hf O O O Hf O O O O Hf Hf O O Hf O O O O Hf Hf O O Hf Hf O O Hf O O Hf O O O Hf Hf O O O Hf O Hf O Hf O O O O Ga Nb Ga O Ga Ga Nb O Ga O O O Ga O O O O O O", "tags": "1110101011001010111000011000011000001001101011011110011011100010000111001111212221121112122211122121222212112221222121112112111221111221122122221111111111111111111111", "positions_angstrom": [[3.864, 1.733, 10.885], [0.132, 1.131, 10.638], [0.535, 6.864, 10.649], [9.895, 1.526, 6.276], [5.458, 4.482, 12.458], [2.95, 8.216, 5.554], [0.627, 10.433, 13.091], [3.954, 6.67, 8.979], [6.71, 2.488, 13.258], [0.16, 1.3, 12.276], [7.539, 0.433, 5.507], [5.524, 9.154, 5.479], [1.238, 7.42, 11.983], [8.316, 4.594, 7.919], [5.946, 9.921, 10.582], [4.426, 3.384, 8.802], [3.022, 4.272, 13.188], [7.212, 4.48, 9.198], [2.393, 2.157, 10.351], [0.412, 2.685, 6.819], [1.203, 8.597, 7.465], [1.874, 0.763, 8.443], [1.94, 2.366, 6.402], [7.399, 5.868, 10.038], [8.222, 6.088, 11.451], [10.326, 4.081, 6.254], [7.068, 9.426, 5.949], [8.041, 10.284, 8.549], [0.317, 2.795, 8.448], [4.791, 0.511, 10.253], [1.684, 3.588, 13.772], [9.375, 7.399, 7.499], [2.1, 6.208, 7.048], [9.219, 7.242, 5.882], [4.06, 9.236, 6.208], [2.875, 1.327, 7.253], [0.631, 4.825, 13.939], [3.12, 4.274, 8.473], [8.546, 5.795, 5.557], [6.849, 3.743, 12.121], [5.844, 9.732, 12.231], [1.636, 7.568, 6.275], [7.824, 7.502, 12.099], [5.764, 4.244, 8.448], [7.221, 3.408, 10.519], [4.277, 5.3, 13.185], [8.265, 1.59, 6.384], [4.206, 8.234, 9.217], [0.461, 6.027, 14.976], [4.643, 3.042, 10.36], [7.453, 10.282, 10.065], [0.289, 7.352, 5.349], [3.415, 0.221, 6.209], [9.788, 5.963, 11.088], [3.097, 8.761, 10.262], [9.588, 9.929, 8.213], [4.73, 3.081, 16.285], [3.794, 1.473, 12.451], [9.166, 1.629, 12.709], [7.849, 1.303, 7.963], [10.303, 8.498, 8.263], [2.657, 5.803, 8.523], [1.511, 6.002, 9.662], [7.112, 9.356, 7.581], [8.732, 4.411, 6.376], [4.313, 8.902, 7.76], [8.168, 8.371, 5.348], [1.097, 1.74, 9.48], [1.08, 2.547, 12.703], [10.464, 8.124, 9.8], [4.19, 2.051, 7.899], [7.878, 3.098, 5.883], [4.006, 10.042, 18.22], [7.404, 4.319, 16.194], [0.899, 6.221, 19.642], [6.197, 6.3, 17.701], [0.793, 4.311, 23.651], [5.821, 0.512, 17.831], [4.294, 4.311, 23.652], [0.794, 9.56, 23.652], [9.546, 1.902, 21.642], [2.218, 9.054, 18.538], [0.686, 3.318, 19.887], [7.794, 9.559, 23.651], [9.204, 7.89, 16.506], [2.295, 2.144, 19.562], [6.057, 7.223, 19.583], [4.295, 9.56, 23.652], [2.837, 7.201, 19.297], [6.045, 9.877, 21.832], [6.042, 1.904, 21.642], [9.545, 9.876, 21.831], [7.894, 1.0, 19.947], [4.52, 8.573, 19.521], [0.53, 4.742, 18.277], [2.543, 8.409, 23.222], [4.291, 7.12, 23.589], [10.363, 9.361, 15.748], [9.545, 3.16, 23.224], [0.863, 0.751, 19.957], [4.295, 5.745, 22.122], [7.796, 4.31, 23.652], [7.797, 7.118, 23.592], [4.296, 1.87, 23.599], [9.208, 7.444, 19.599], [2.544, 4.629, 21.833], [4.204, 1.023, 19.905], [3.098, 9.17, 13.294], [9.545, 4.624, 21.829], [6.045, 3.159, 23.225], [9.545, 8.409, 23.223], [9.221, 3.723, 18.404], [0.794, 7.118, 23.596], [4.296, 0.498, 22.126], [2.538, 7.155, 21.638], [2.332, 3.654, 18.085], [0.795, 1.869, 23.598], [9.1, 6.267, 17.884], [4.897, 6.938, 16.201], [0.842, 10.154, 17.421], [2.546, 1.907, 21.644], [7.604, 8.492, 19.699], [9.661, 1.956, 19.443], [2.544, 3.161, 23.227], [7.343, 1.425, 15.627], [4.332, 6.011, 20.033], [6.4, 9.972, 15.925], [6.046, 4.627, 21.834], [6.045, 7.153, 21.64], [6.132, 1.691, 19.414], [7.737, 5.917, 20.005], [1.444, 7.352, 14.736], [3.373, 6.679, 17.496], [7.796, 0.495, 22.125], [0.794, 5.746, 22.122], [10.131, 8.656, 18.244], [6.47, 3.486, 18.809], [7.794, 1.868, 23.594], [0.796, 0.497, 22.125], [5.016, 0.607, 14.812], [7.797, 5.744, 22.123], [9.548, 7.152, 21.64], [6.044, 8.41, 23.222], [2.546, 9.881, 21.835], [0.79, 5.47, 16.476], [4.57, 5.673, 14.755], [4.128, 6.644, 12.334], [4.387, 10.49, 13.248], [1.407, 9.237, 14.359], [6.894, 8.456, 13.252], [1.871, 2.802, 15.175], [5.82, 2.37, 15.068], [2.995, 2.779, 16.552], [7.55, 4.761, 17.849], [5.874, 8.159, 14.742], [7.991, 1.138, 13.902], [2.186, 10.121, 15.73], [10.124, 1.15, 17.723], [5.64, 8.488, 9.924], [2.971, 7.904, 11.855], [7.966, 4.857, 12.5], [2.618, 1.114, 17.765], [4.679, 8.961, 16.716], [9.467, 6.66, 14.985], [7.729, 9.83, 14.21], [7.518, 8.653, 16.872]]}, "structure_after_r2SCAN": {"cell_angstrom": [10.5, 10.5, 29.0], "elements": "Si O Si O O O O O O Si O O O O Si Si O Si O Si O O O O Si O Si Si O O Si O O Si Si Si O O O Si O Si O O O Si Si Si Si O O O O O O O O O O O Si Si O O Si O O Si O O O O Hf O O O O O O O O O O O Hf Hf Hf O Hf O O O O O Hf Hf O O Hf O Hf O O O Hf O O O O Hf Hf O O Hf O O O O Hf Hf O O Hf Hf O O Hf O O Hf O O O Hf Hf O O O Hf O Hf O Hf O O O O Ga Nb Ga O Ga Ga Nb O Ga O O O Ga O O O O O O", "tags": "1110101011001010111000011000011000001001101011011110011011100010000111001111212221121112122211122121222212112221222121112112111221111221122122221111111111111111111111", "positions_angstrom": [[3.866, 1.747, 10.876], [0.134, 1.108, 10.56], [0.545, 6.862, 10.63], [9.895, 1.526, 6.276], [5.519, 4.474, 12.451], [2.95, 8.216, 5.554], [0.733, 10.467, 12.946], [3.954, 6.67, 8.979], [6.766, 2.452, 13.148], [0.204, 1.321, 12.172], [7.539, 0.433, 5.507], [5.524, 9.154, 5.479], [1.268, 7.42, 11.96], [8.316, 4.594, 7.919], [5.956, 9.928, 10.555], [4.426, 3.384, 8.802], [3.03, 4.34, 12.966], [7.218, 4.473, 9.171], [2.401, 2.164, 10.337], [0.412, 2.685, 6.819], [1.203, 8.597, 7.465], [1.874, 0.763, 8.443], [1.94, 2.366, 6.402], [7.399, 5.854, 10.026], [8.264, 6.067, 11.406], [10.326, 4.081, 6.254], [7.068, 9.426, 5.949], [8.041, 10.284, 8.549], [0.317, 2.795, 8.448], [4.794, 0.516, 10.258], [1.709, 3.667, 13.59], [9.375, 7.399, 7.499], [2.1, 6.208, 7.048], [9.219, 7.242, 5.882], [4.06, 9.236, 6.208], [2.875, 1.327, 7.253], [0.651, 4.901, 13.734], [3.12, 4.274, 8.473], [8.546, 5.795, 5.557], [6.894, 3.736, 12.056], [5.919, 9.754, 12.205], [1.636, 7.568, 6.275], [7.912, 7.502, 12.031], [5.764, 4.244, 8.448], [7.253, 3.385, 10.47], [4.305, 5.334, 13.052], [8.265, 1.59, 6.384], [4.204, 8.234, 9.201], [0.491, 6.093, 14.778], [4.649, 3.055, 10.365], [7.463, 10.287, 10.065], [0.289, 7.352, 5.349], [3.415, 0.221, 6.209], [9.825, 5.92, 11.048], [3.079, 8.794, 10.209], [9.588, 9.929, 8.213], [4.859, 3.182, 16.072], [3.798, 1.493, 12.448], [9.219, 1.64, 12.619], [7.849, 1.303, 7.963], [10.303, 8.498, 8.263], [2.657, 5.803, 8.523], [1.524, 6.002, 9.661], [7.112, 9.356, 7.581], [8.732, 4.411, 6.376], [4.313, 8.902, 7.76], [8.168, 8.371, 5.348], [1.11, 1.753, 9.45], [1.092, 2.594, 12.576], [10.46, 8.122, 9.802], [4.19, 2.051, 7.899], [7.878, 3.098, 5.883], [4.159, 10.229, 18.018], [7.594, 4.485, 15.986], [1.077, 6.439, 19.475], [6.323, 6.438, 17.512], [1.0, 4.57, 23.428], [5.998, 0.626, 17.656], [4.502, 4.57, 23.428], [1.001, 9.819, 23.428], [9.753, 2.16, 21.418], [2.376, 9.264, 18.385], [0.881, 3.525, 19.676], [8.001, 9.818, 23.427], [9.345, 8.067, 16.279], [2.483, 2.344, 19.333], [6.254, 7.488, 19.349], [4.503, 9.818, 23.428], [3.004, 7.441, 19.142], [6.252, 10.136, 21.608], [6.25, 2.163, 21.418], [9.753, 10.135, 21.607], [8.094, 1.215, 19.733], [4.693, 8.816, 19.367], [0.719, 4.941, 18.097], [2.751, 8.668, 22.999], [4.498, 7.378, 23.366], [10.464, 9.574, 15.546], [9.752, 3.419, 23.0], [1.05, 0.972, 19.754], [4.502, 6.003, 21.898], [8.004, 4.569, 23.428], [8.004, 7.377, 23.368], [4.503, 2.129, 23.375], [9.399, 7.652, 19.377], [2.751, 4.888, 21.61], [4.384, 1.246, 19.69], [3.206, 9.156, 13.208], [9.753, 4.883, 21.606], [6.252, 3.418, 23.001], [9.753, 8.668, 22.999], [9.415, 3.931, 18.2], [1.002, 7.377, 23.372], [4.503, 0.756, 21.902], [2.746, 7.414, 21.414], [2.512, 3.844, 17.868], [1.003, 2.128, 23.374], [9.28, 6.456, 17.674], [4.954, 6.998, 16.049], [1.005, 10.327, 17.206], [2.754, 2.166, 21.42], [7.82, 8.725, 19.546], [9.846, 2.175, 19.209], [2.752, 3.42, 23.003], [7.441, 1.466, 15.513], [4.555, 6.271, 19.831], [6.532, 10.012, 15.819], [6.253, 4.886, 21.61], [6.253, 7.411, 21.416], [6.324, 1.864, 19.186], [7.918, 6.152, 19.785], [1.476, 7.426, 14.624], [3.428, 6.814, 17.361], [8.003, 0.753, 21.901], [1.001, 6.005, 21.898], [10.322, 8.816, 18.002], [6.682, 3.642, 18.577], [8.002, 2.127, 23.37], [1.003, 0.756, 21.901], [5.11, 0.622, 14.732], [8.004, 6.002, 21.899], [9.755, 7.411, 21.416], [6.252, 8.668, 22.998], [2.753, 10.14, 21.611], [0.875, 5.525, 16.254], [4.51, 5.744, 14.629], [4.214, 6.662, 12.168], [4.456, 10.504, 13.179], [1.504, 9.292, 14.215], [6.998, 8.47, 13.165], [1.941, 2.923, 15.007], [5.905, 2.377, 14.89], [3.115, 2.935, 16.332], [7.731, 4.951, 17.624], [5.991, 8.174, 14.661], [8.083, 1.131, 13.812], [2.358, 10.154, 15.58], [10.323, 1.353, 17.511], [5.63, 8.49, 9.929], [3.001, 7.897, 11.772], [8.009, 4.84, 12.456], [2.774, 1.293, 17.542], [4.83, 9.02, 16.622], [9.513, 6.759, 14.807], [7.87, 9.816, 14.138], [7.673, 8.759, 16.822]]}, "run_times": ["melt and quench of 2 cells with the learned potential PET-MAD, 64 runs (166 atoms): 2,062 to 4,913 s each on 4 vCPUs (AMD EPYC, Intel Xeon).", "r²SCAN relaxation, 128 runs (166 atoms): 105 to 1,262 s each on 16 vCPUs (AMD EPYC, Intel Xeon).", "HSE06 single point, 4 runs (166 atoms): 441 to 734 s each on 16 vCPUs (AMD EPYC)."]}